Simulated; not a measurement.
{"formula": "CsOH", "space_group": "Pnma", "property": "quasiparticle band gap", "method": {"name": "G₀W₀ from r²SCAN, without phonons or spin–orbit coupling, but for the values that name the coupling", "program": "dft", "known_error": "In our tests on 25 oxides such as SnO₂, CaO and LaAlO₃, G₀W₀ from r²SCAN missed 12 measured band gaps by 0.4 eV on average, either way, and lay 0.3 above 13 edges of absorption."}, "notes": ["For the gap with spin–orbit coupling, each band edge is moved as the coupling moves it in r²SCAN.", "Excitons absorb light below this gap: by some tens of meV in a covalent semiconductor, by up to several tenths of an eV in an oxide, and by 1 to 4 eV where molecular ions or separate groups, such as NO₂⁻ or VO₄³⁻, hold them.", "The DFT code gives the quasiparticle levels, and our own scripts extrapolate them in plane waves and k-points and interpolate them onto a denser mesh of k-points.", "Coordinates of k are in the reciprocal axes of the conventional cell."], "caution": "Some of these results are doubtful; see the notes after them.", "structure": {"cell": {"a": 4.502, "b": 4.332, "c": 11.414}, "sites": [["Cs", "4c", 0.2466, 0.25, 0.1117], ["O", "4c", 0.222, 0.25, 0.844], ["H", "4c", 0.377, 0.25, 0.7849]], "relaxed_in": "r²SCAN", "starting_structure": "a calculated one from the Materials Cloud three-dimensional crystals database, as copied in the data set Massive Atomic Diversity"}, "values": {"band_gap_eV": 6.66, "gap_type": "direct, or nearly so", "valence_top_at": "Γ", "conduction_bottom_at": "Γ", "least_direct_gap_eV": 6.66, "numerical_error_eV": 0.1, "quasiparticle_weight_at_valence_top": 0.77, "quasiparticle_weight_at_conduction_bottom": 0.87, "gap_between_the_same_states_in_r²SCAN_eV": 4.56, "gap_between_the_same_states_with_bare_exchange_eV": 13.7, "band_gap_with_spin_orbit_eV": 6.66, "least_direct_gap_with_spin_orbit_eV": 6.66}, "ground_state": {"method": "r²SCAN", "program": "dft", "energy_above_hull_meV_per_atom": 0, "band_gap_eV": 4.53, "magnetic_order": "none"}, "notes_on_the_results": {"notes": ["Other k-points, in another valley or along a flat band, lie so near an edge in energy that whether the gap is direct is too close to tell. Taken at face value, the valence band is 0.01 eV lower at the zone-boundary point k = (0, 0, 0.5) than at Γ.", "On 36 k-points, with the screening and the empty bands cut off at 100 eV, G₀W₀'s gap is an unconverged 6.09 eV. Extrapolating the mesh, from 12 and 36 points, changes that by 0.00 eV. Extrapolating the basis, by runs with harder PAW files and cutoffs of up to 260 eV on a coarser mesh, and by a remainder that is fitted to higher cutoffs in small cells, changes it by +0.57 eV. The numerical error is about ±0.10 eV, mostly from the basis.", "Spin–orbit coupling changes r²SCAN's gap by under 0.02 eV."]}, "run_times": {"this_property": ["G₀W₀@r²SCAN quasiparticle energies with their ground state, 5 runs (12 atoms): from 19 s (4 k-points, 537 bands, 100 eV screening cutoff) to 2.5 min (36 k-points, 537 bands, 100 eV screening cutoff) on 4 vCPUs (Intel Xeon), summing to 6.3 min.", "G₀W₀@r²SCAN quasiparticle energies with their ground state (12 atoms, 4 k-points, 2,151 bands, 260 eV screening cutoff): 69 s on 16 vCPUs (Intel Xeon).", "r²SCAN single point with band energies (12 atoms, 48 k-points, bands at 16 k-points): 13 s on 4 vCPUs (Intel Xeon).", "r²SCAN+SOC single point with band energies (12 atoms, 48 k-points, with a search for the band edges over many further k-points): 9 s on 16 vCPUs (Intel Xeon).", "Together these used 47 vCPU-minutes."]}}